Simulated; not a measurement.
{"title": "First ligand exchange, on β-Si₃N₄(0001) with 6.0 NH₂ and 6.0 NH per nm²: Mo(NtBu)₂(NMe₂)₂ binds at N–H and loses NMe₂ as HNMe₂", "sort": "first ligand exchange", "process": "Steps of this sort occur in a precursor's half-cycle of atomic layer deposition. These molecules and this surface are one of many combinations that were calculated for comparison, and need not be a working process.", "equation": "N–H* + Mo(NtBu)₂(NMe₂)₂ → N–Mo(NtBu)₂(NMe₂)* + HNMe₂", "notation": "A star marks what is bound to the surface. NtBu is tert-butylimido and NMe₂ is dimethylamido.", "surface": "β-Si₃N₄(0001) with 6.0 NH₂ and 6.0 NH per nm²", "molecules": ["Mo(NtBu)₂(NMe₂)₂, bis(tert-butylimido)bis(dimethylamido)molybdenum", "HNMe₂, dimethylamine"], "series": [{"series": "on several surfaces: Mo(NtBu)₂(NMe₂)₂ binds at X–H and loses NMe₂ as HNMe₂", "what_changes": "the surface", "here": "β-Si₃N₄(0001) with 6.0 NH₂ and 6.0 NH per nm²"}, {"series": "on β-Si₃N₄(0001) with 6.0 NH₂ and 6.0 NH per nm²: M(NtBu)₂(NMe₂)₂ binds at N–H and loses NMe₂ as HNMe₂", "what_changes": "the central atom M", "here": "Mo"}], "method": {"slab": "The slab was cut from the bulk crystal, with five atomic planes. Its lowest layers are held at the bulk's places, and their cut bonds are capped with H. Its top was annealed with the learned potential PET-MAD-S 1.6, and r²SCAN+rVV10 then chose among several forms. The cell has r²SCAN+rVV10's own lattice constants. The crystal's own narrow channels run straight through the slab, to its held back. For this record DFT relaxed all but the 60 held atoms of the slab's 159 (Si₄₅N₆₉H₄₅), in a periodic cell of 13.16 by 13.16 Å at 120° (1.50 nm²) that is 30 Å high.", "dft": "Plane-wave PAW DFT in our DFT code, with a cutoff of 510 eV (around which the plane waves fade out), the Γ point alone, Gaussian smearing of 0.01 eV and a dipole correction. Each gas is one molecule in a box, at the same cutoff. Structures were converged on r²SCAN+rVV10's own forces, to 0.03 eV/Å unless a doubt says otherwise, by our optimiser, in which a learned potential only chooses the next point. Each energy is then a single point with a search for lower electronic states, magnetic ones included. The values in HSE06-D3(BJ), rev-vdW-DF2, RPBE and ωB97M-V are such single points on r²SCAN+rVV10's structures, and not those methods' own minima or saddles. RPBE has no dispersion term, so can put a state that dispersion binds, as it does a large adsorbed molecule, far too high.", "search": "Paths were searched with the potential PET-MAD (PET-MAD-S 1.6, learned from r²SCAN without spin), with D3(BJ) added. From 18 choices of reacting atoms it relaxed 224 poses with the bonds half made, tried to climb from 32 of them to saddles, and drove the bonds from 20 other starts, and found 41 paths, repeats included. The choices were of these sorts: at an NH₂ bonded to one Si, with that group's own hydrogen; at an NH bonded to two Si, with that group's own hydrogen; at an NH₂ bonded to one Si, with the proton of a neighbour, an NH bonded to two Si; at an NH bonded to two Si, with the proton of a neighbour, an NH₂ bonded to one Si; at an NH bonded to two Si, with that group's own hydrogen, from a start that also touches an NH₂ bonded to one Si; at an NH₂ bonded to one Si, with that group's own hydrogen, from a start that also touches an NH bonded to two Si; at an NH₂ bonded to one Si, with that group's own hydrogen, from a start that also touches an NH₂ bonded to one Si. A second learned potential made 188 further searches for saddles and relaxed 200 poses of the adsorbed gas. 7 of the lowest paths were then tried in DFT. The record gives one that runs downhill from the gas if there is one, and otherwise the lowest, preferring those without side reactions. Each saddle has a negative curvature in DFT, and was followed down on both sides. A lower path, or another reaction altogether, may exist. Any barrier between the gas and the path's start wasn't searched for in DFT.", "zero_point_terms": "They are harmonic, from the vibrations of 17 atoms at and around the reacting bonds, with all the others held. Each is for r²SCAN+rVV10's own states, and needn't suit a method whose value is between others. None is given for a value whose free molecule isn't wholly among those atoms.", "warnings": "The optimiser's points go through the program's interface for dynamics, which can warn of a trajectory's energy whenever the search jumps to an unrelated structure. A real change of electronic state at a given structure shows against its single point, and is then listed as a doubt."}, "known_errors": ["This sort of step missed our check against measurements. Against 4 measured apparent activation energies, of silanes with silica's OH and of water with Al–CH₃, with zero-point terms added, r²SCAN+rVV10 was off by 0.27 eV on average (31% of their mean size), and too low in 2. On the same structures the error was 0.26 eV (30%) in HSE06-D3(BJ), 0.28 eV (33%) in rev-vdW-DF2, 0.48 eV (56%) in RPBE. Of 5 differences over 0.3 eV between those cases, r²SCAN+rVV10 had the right sign in 3, and was off by 0.45 eV (55%) on average. One reference was measured in supercritical CO₂, and one is our slope through two measured rates. No barrier of a metal precursor, or on a nitride, was checked. As a rough test of energies, one molecule's ligand exchanges in r²SCAN+rVV10 released this share of a whole cycle's measured heat, which includes the film's condensation: 72% for Al₂O₃.", "In 97 random steps of this kind, searched with one potential, a second search with twice the tries found a path more than 0.1 eV lower, or one with no barrier, in 16, where barriers averaged 0.9 eV. Three slower ones hadn't ended, and neither search can find a mechanism that wasn't among its routes.", "On our structures, mostly of non-metals, VASP's single points repeated 133 of r²SCAN+rVV10's barriers to 0.008 eV on average (1% of their mean size), and 159 reaction energies to 0.012 eV (1%). A finer k-mesh moved such values by under 0.01 eV on average (under 1%), and by 0.17 eV at most.", "Energies are electronic ones, extrapolated to no smearing, with no zero-point, thermal or entropy terms and no spin–orbit coupling. They hold for this slab and coverage, and the slab's size wasn't varied for this case."], "doubts": ["Some of these results are doubtful; see the notes after them."], "reacting_bonds": {"site_and_mechanism": "at an NH₂ bonded to one Si, with that group's own hydrogen", "bonds_to_form": ["H137–N190", "Mo160–N134"], "bonds_to_break": ["N134–H137"], "bonds_free_to_break_or_stay": ["Mo160–N190"]}, "outcome": "One saddle was found on the path.", "values": [{"quantity": "barrier", "definition": "The energy of the saddle less that of the adsorbed complex. The path itself starts 0.22 eV above the latter, and no barrier between those two was calculated.", "eV": {"r²SCAN+rVV10": 0.83, "HSE06-D3(BJ)": 0.89, "rev-vdW-DF2": 0.94, "RPBE": 2.09, "ωB97M-V": 0.93}, "agreement": "The slab's 4 methods with dispersion span 0.11 eV, or 13% of r²SCAN+rVV10's value.", "zero_point_term_to_add_eV": {"r²SCAN+rVV10": -0.1}}, {"quantity": "saddle's energy from the gas", "definition": "The energy of the saddle less that of the reactants apart. It's negative where the saddle lies below the gas's level.", "eV": {"r²SCAN+rVV10": 0.03, "HSE06-D3(BJ)": 0.04, "rev-vdW-DF2": 0.29, "RPBE": 2.63, "ωB97M-V": 0.08}, "agreement": "The slab's 4 methods with dispersion agree on the sign, and span 0.26 eV."}, {"quantity": "reverse barrier", "definition": "The energy of the saddle less that of the path's end.", "eV": {"r²SCAN+rVV10": 0.59, "HSE06-D3(BJ)": 0.61, "rev-vdW-DF2": 0.55, "RPBE": 0.57, "ωB97M-V": 0.74}, "agreement": "The slab's 4 methods with dispersion span 0.19 eV, or 32% of r²SCAN+rVV10's value.", "zero_point_term_to_add_eV": {"r²SCAN+rVV10": -0.16}}, {"quantity": "largest rise", "definition": "Each method's own largest rise from one state to a later one, between the reactants and the products, among the states that it calculated. In r²SCAN+rVV10 it's from the adsorbed complex to the saddle.", "eV": {"r²SCAN+rVV10": 0.83, "HSE06-D3(BJ)": 0.89, "rev-vdW-DF2": 0.94, "RPBE": 2.63, "ωB97M-V": 0.93}, "agreement": "The slab's 4 methods with dispersion span 0.11 eV, or 13% of r²SCAN+rVV10's value.", "zero_point_term_to_add_eV": {"r²SCAN+rVV10": -0.1}}, {"quantity": "adsorption energy", "definition": "The energy of the adsorbed complex less that of the reactants apart. It's negative where the gas binds, before it reacts. Only places near the reacting sites were searched.", "eV": {"r²SCAN+rVV10": -0.8, "HSE06-D3(BJ)": -0.86, "rev-vdW-DF2": -0.65, "RPBE": 0.54, "ωB97M-V": -0.85}, "agreement": "The slab's 4 methods with dispersion agree on the sign, and span 0.21 eV, or 26% of r²SCAN+rVV10's value. RPBE, without dispersion, has the opposite sign to r²SCAN+rVV10."}, {"quantity": "reaction energy", "definition": "The energy of the products apart less that of the reactants apart. It's negative where the step releases energy. The surface after was relaxed from this path's end, and may not be in its lowest form.", "eV": {"r²SCAN+rVV10": -0.68, "HSE06-D3(BJ)": -0.88, "rev-vdW-DF2": -0.52, "RPBE": 0.53, "ωB97M-V": -0.79}, "agreement": "The slab's 4 methods with dispersion agree on the sign, and span 0.36 eV, or 53% of r²SCAN+rVV10's value. RPBE, without dispersion, has the opposite sign to r²SCAN+rVV10."}, {"quantity": "reaction energy before anything leaves", "definition": "The energy of the path's end less that of the reactants apart.", "eV": {"r²SCAN+rVV10": -0.56, "HSE06-D3(BJ)": -0.57, "rev-vdW-DF2": -0.26, "RPBE": 2.06, "ωB97M-V": -0.65}, "agreement": "The slab's 4 methods with dispersion agree on the sign, and span 0.39 eV, or 70% of r²SCAN+rVV10's value. RPBE, without dispersion, has the opposite sign to r²SCAN+rVV10."}, {"quantity": "desorption energy of what leaves", "definition": "The energy of the products apart less that of the path's end. It includes the surface's relaxation afterwards, and no barrier to it was searched for.", "eV": {"r²SCAN+rVV10": -0.12, "HSE06-D3(BJ)": -0.31, "rev-vdW-DF2": -0.27, "RPBE": -1.53, "ωB97M-V": -0.14}, "agreement": "The slab's 4 methods with dispersion agree on the sign, and span 0.19 eV, or 158% of r²SCAN+rVV10's value. RPBE, without dispersion, has the same sign as r²SCAN+rVV10.", "zero_point_term_to_add_eV": {"r²SCAN+rVV10": -0.09}}], "rate_constants": {"about": "log₁₀ of rates in s⁻¹ over one saddle at one site, by harmonic transition-state theory. Each takes its method's energies, and r²SCAN+rVV10's quantum vibrations of the atoms that the zero-point terms cover, with those under 50 cm⁻¹ raised to that. The spread is that of the methods with dispersion. It isn't the whole error, since tunnelling, other paths, anharmonic motion and the other atoms' entropy are left out. None is given where a barrier is too low for the theory, or from a molecule that the method binds by under 3kT. They haven't been checked against measurements, and aren't rates of growth or etching.", "tables": [{"of": "From the adsorbed complex over the saddle. The molecule can desorb instead, so this doesn't rank gases by how readily they react.", "rates": [{"celsius": 100, "log10_per_second": {"r²SCAN+rVV10": 2.3, "HSE06-D3(BJ)": 1.5, "rev-vdW-DF2": 0.9, "RPBE": null, "ωB97M-V": 1.0}, "spread_in_decades": 1.4}, {"celsius": 200, "log10_per_second": {"r²SCAN+rVV10": 4.4, "HSE06-D3(BJ)": 3.7, "rev-vdW-DF2": 3.2, "RPBE": null, "ωB97M-V": 3.4}, "spread_in_decades": 1.2}, {"celsius": 300, "log10_per_second": {"r²SCAN+rVV10": 5.8, "HSE06-D3(BJ)": 5.2, "rev-vdW-DF2": 4.8, "RPBE": null, "ωB97M-V": 4.9}, "spread_in_decades": 1.0}, {"celsius": 400, "log10_per_second": {"r²SCAN+rVV10": 6.7, "HSE06-D3(BJ)": 6.2, "rev-vdW-DF2": 5.9, "RPBE": null, "ωB97M-V": 6.0}, "spread_in_decades": 0.8}]}]}, "notes": ["A separate search over sites and conformers found no product of this equation alone that lies more than 0.05 eV below this path's."], "states": {"about": "All of these are r²SCAN+rVV10's, unless a key names another method. An atom's number is its place in the cell, and a bonded neighbour is any atom within about 1.3 times the sum of the covalent radii, which at a saddle can be a mere contact. Energies count from the surface before the step, with any arriving gas far away. An imaginary wavenumber is from DFT's curvature along a direction that the optimiser's model gave, so its size is a lower limit. Stiff vibrations are the harmonic ones above 1300 cm⁻¹, of the atoms around the reacting bonds alone. A slab's gap and edges are those of the whole thin slab at its k-points, surface states and underside included, so they aren't the material's own. Where a molecule has no bound empty level, its LUMO is a state of its box. The dipole is the whole cell's, and is positive where its positive end is on top.", "in_order": [{"state": "the surface before the step", "is": "a minimum", "lengths_Å": {"N134–H137": 1.01}, "stiff_vibrations_per_cm": [1536, 3524, 3626], "bonded_neighbours_Å": {"N134": "H140 1.01, H137 1.01, Si86 1.73", "H137": "N134 1.01"}, "bader_charges_e": {"N134": -1.57, "H137": 0.36}, "gap_eV": {"r²SCAN+rVV10": 3.73, "HSE06-D3(BJ)": 4.21}, "band_edges_from_the_vacuum_eV": {"r²SCAN+rVV10": {"highest_filled": -4.25, "lowest_empty": -0.52}, "HSE06-D3(BJ)": {"highest_filled": -4.84, "lowest_empty": -0.63}}, "dipole_e_Å": 0.76}, {"state": "the arriving gas", "is": "a molecule of MoC₁₂H₃₀N₄", "lengths_Å": {"Mo160–N190": 1.97}, "bonded_neighbours_Å": {"Mo160": "N165 1.76, N179 1.76, N190 1.97, N199 1.97", "N190": "C191 1.45, C189 1.45, Mo160 1.97"}, "bader_charges_e": {"Mo160": 2.28, "N190": -1.19}, "homo_lumo_gap_eV": {"r²SCAN+rVV10": 3.37, "HSE06-D3(BJ)": 4.25}}, {"state": "the adsorbed complex", "is": "a minimum off the path, the lowest that was found with the gas whole, which may lie at another site", "energy_eV": -0.8, "lengths_Å": {"Mo160–N190": 1.99, "N190–H155": 2.31, "N199–H137": 2.41}, "bonded_neighbours_Å": {"H137": "N134 1.01", "H155": "N152 1.01", "Mo160": "N165 1.75, N179 1.75, N199 1.98, N190 1.99", "N190": "C189 1.45, C191 1.45, Mo160 1.99", "N199": "C200 1.45, C198 1.46, Mo160 1.98"}, "bader_charges_e": {"H137": 0.39, "H155": 0.39, "Mo160": 2.26, "N190": -1.18, "N199": -1.18, "sum over the atoms from the gas": 0.0}, "gap_eV": {"r²SCAN+rVV10": 2.68, "HSE06-D3(BJ)": 3.55}, "dipole_e_Å": 0.98}, {"state": "the path's start", "is": "a minimum", "energy_eV": -0.57, "lengths_Å": {"H137–N190": 2.72, "Mo160–N134": 2.46, "N134–H137": 1.02, "Mo160–N190": 2.05}}, {"state": "the saddle", "is": "a saddle", "energy_eV": 0.03, "lengths_Å": {"H137–N190": 1.26, "Mo160–N134": 2.31, "N134–H137": 1.34, "Mo160–N190": 2.2}, "angles_deg": {"N134–H137–N190": 143, "Mo160–N190–H137": 76, "H137–N134–Mo160": 71, "N190–Mo160–N134": 66}, "imaginary_wavenumber_per_cm": 1171, "bonded_neighbours_Å": {"N134": "H140 1.02, H137 1.34, Si86 1.74, Mo160 2.31", "H137": "N190 1.26, N134 1.34", "Mo160": "N179 1.75, N165 1.77, N199 2.02, N190 2.20, N134 2.31", "N190": "H137 1.26, C189 1.45, C191 1.46, Mo160 2.20"}, "bader_charges_e": {"N134": -1.72, "H137": 0.48, "Mo160": 2.28, "N190": -1.17}, "gap_eV": {"r²SCAN+rVV10": 2.55, "HSE06-D3(BJ)": 3.51}, "dipole_e_Å": 0.98}, {"state": "the path's end", "is": "a minimum", "energy_eV": -0.56, "lengths_Å": {"H137–N190": 1.02, "Mo160–N134": 2.08, "N134–H137": 2.67, "Mo160–N190": 2.46}, "bonded_neighbours_Å": {"N134": "H140 1.02, Si86 1.74, Mo160 2.08", "H137": "N190 1.02", "Mo160": "N179 1.76, N165 1.78, N199 2.02, N134 2.08, N190 2.46", "N190": "H137 1.02, C191 1.46, C189 1.47, Mo160 2.46"}, "bader_charges_e": {"N134": -1.7, "H137": 0.38, "Mo160": 2.33, "N190": -1.07}, "gap_eV": {"r²SCAN+rVV10": 2.44, "HSE06-D3(BJ)": 3.37}, "dipole_e_Å": 0.88}, {"state": "the surface after the step", "is": "a minimum", "lengths_Å": {"Mo160–N134": 1.97}, "stiff_vibrations_per_cm": [3370], "bonded_neighbours_Å": {"N134": "H140 1.02, Si86 1.73, Mo160 1.97", "Mo160": "N179 1.75, N165 1.77, N199 1.97, N134 1.97"}, "bader_charges_e": {"N134": -1.69, "Mo160": 2.29}, "gap_eV": {"r²SCAN+rVV10": 2.9, "HSE06-D3(BJ)": 3.82}, "band_edges_from_the_vacuum_eV": {"r²SCAN+rVV10": {"highest_filled": -4.2, "lowest_empty": -1.3}, "HSE06-D3(BJ)": {"highest_filled": -4.79, "lowest_empty": -0.97}}, "dipole_e_Å": 0.8}, {"state": "the leaving gas", "is": "a molecule of C₂H₇N", "lengths_Å": {"H137–N190": 1.01}, "bonded_neighbours_Å": {"H137": "N190 1.01", "N190": "H137 1.01, C189 1.45, C191 1.45"}, "bader_charges_e": {"H137": 0.34, "N190": -1.03}, "homo_lumo_gap_eV": {"r²SCAN+rVV10": 5.15, "HSE06-D3(BJ)": 5.61}}]}, "structures": {"about": "Positions in Å of the reacting groups and the atoms that hold them, with the vacuum along +z. The slab is periodic in its plane, so two bonded atoms may be printed a cell apart. The minima and saddles are r²SCAN+rVV10's.", "the path's start": "Si86 1.53 9.84 13.01; N134 1.97 8.99 14.51; H137 1.46 8.11 14.49; H140 2.95 8.74 14.46; Mo160 2.02 9.85 16.81; C161 3.56 12.80 18.32; C162 2.19 12.79 17.63; C163 2.07 14.08 16.80; C164 1.07 12.76 18.67; N165 2.09 11.62 16.75; H166 4.36 12.93 17.59; H167 3.72 11.87 18.86; H168 3.62 13.63 19.03; H169 1.09 14.15 16.33; H170 2.21 14.94 17.45; H171 2.83 14.10 16.02; H172 1.13 11.84 19.25; H173 0.10 12.80 18.18; H174 1.15 13.61 19.35; C175 0.68 9.10 20.48; C176 2.09 9.01 19.89; C177 3.03 9.90 20.71; C178 2.57 7.56 19.97; N179 2.07 9.43 18.51; H180 0.29 10.12 20.41; H181 -0.01 8.44 19.96; H182 0.70 8.82 21.54; H183 4.04 9.88 20.31; H184 2.68 10.94 20.71; H185 3.06 9.55 21.75; H186 1.96 6.91 19.34; H187 2.51 7.20 21.00; H188 3.61 7.48 19.64; C189 -0.09 7.87 16.82; N190 0.07 9.27 16.51; C191 -0.95 10.07 17.17; H192 -1.04 7.48 16.41; H193 0.71 7.27 16.38; H194 -0.09 7.67 17.91; H195 -1.95 9.68 16.94; H196 -0.91 11.10 16.81; H197 -0.85 10.09 18.27; C198 4.98 9.75 17.17; N199 3.92 9.15 16.38; C200 4.03 7.70 16.45; H201 4.85 9.57 18.25; H202 5.02 10.82 17.01; H203 5.95 9.32 16.90; H204 4.05 7.33 17.49; H205 4.96 7.37 15.96; H206 3.21 7.21 15.94", "the saddle": "Si86 1.53 9.82 13.06; N134 1.85 9.06 14.59; H137 0.71 9.14 15.29; H140 1.94 8.05 14.45; Mo160 2.32 9.79 16.74; C161 3.73 12.74 18.38; C162 2.39 12.72 17.65; C163 2.25 14.01 16.83; C164 1.24 12.63 18.65; N165 2.35 11.56 16.75; H166 4.55 12.89 17.68; H167 3.89 11.81 18.92; H168 3.74 13.57 19.10; H169 1.28 14.08 16.35; H170 2.36 14.87 17.50; H171 3.02 14.07 16.06; H172 1.31 11.71 19.23; H173 0.28 12.63 18.13; H174 1.26 13.48 19.33; C175 0.80 8.99 20.33; C176 2.22 8.81 19.77; C177 3.19 9.61 20.65; C178 2.60 7.33 19.82; N179 2.28 9.29 18.42; H180 0.49 10.04 20.29; H181 0.07 8.40 19.77; H182 0.77 8.67 21.38; H183 4.21 9.53 20.28; H184 2.91 10.67 20.67; H185 3.16 9.23 21.68; H186 1.95 6.75 19.15; H187 2.50 6.93 20.83; H188 3.63 7.19 19.49; C189 0.01 7.78 16.83; N190 0.23 9.16 16.45; C191 -0.79 10.06 16.97; H192 -0.96 7.42 16.45; H193 0.79 7.14 16.39; H194 0.04 7.64 17.91; H195 -1.79 9.65 16.81; H196 -0.73 11.02 16.45; H197 -0.66 10.23 18.05; C198 5.25 9.75 17.18; N199 4.21 9.19 16.34; C200 4.31 7.74 16.31; H201 5.08 9.53 18.25; H202 5.29 10.83 17.06; H203 6.23 9.34 16.91; H204 4.29 7.30 17.32; H205 5.24 7.43 15.81; H206 3.49 7.30 15.73", "the path's end": "Si86 1.53 9.81 13.09; N134 1.90 9.08 14.63; H137 -0.28 10.26 15.61; H140 1.67 8.09 14.61; Mo160 2.38 9.79 16.52; C161 4.27 13.02 17.92; C162 2.78 12.66 17.76; C163 2.07 13.87 17.13; C164 2.22 12.37 19.15; N165 2.64 11.51 16.88; H166 4.73 13.23 16.95; H167 4.81 12.22 18.41; H168 4.35 13.92 18.53; H169 1.00 13.71 17.05; H170 2.23 14.76 17.75; H171 2.48 14.07 16.14; H172 2.73 11.50 19.58; H173 1.15 12.15 19.11; H174 2.37 13.22 19.81; C175 1.06 8.84 20.21; C176 2.11 8.20 19.28; C177 3.49 8.34 19.94; C178 1.79 6.71 19.08; N179 2.12 8.86 17.99; H180 1.25 9.90 20.32; H181 0.05 8.70 19.83; H182 1.12 8.37 21.20; H183 4.26 7.89 19.33; H184 3.73 9.40 20.09; H185 3.48 7.85 20.92; H186 0.81 6.59 18.63; H187 1.79 6.19 20.04; H188 2.53 6.25 18.43; C189 -0.63 8.72 16.90; N190 -0.07 10.03 16.57; C191 -0.68 11.06 17.42; H192 -1.73 8.75 16.92; H193 -0.30 7.98 16.18; H194 -0.27 8.43 17.88; H195 -1.77 11.08 17.29; H196 -0.27 12.03 17.19; H197 -0.46 10.82 18.47; C198 5.35 9.85 17.10; N199 4.31 9.24 16.29; C200 4.43 7.80 16.26; H201 5.14 9.82 18.18; H202 5.49 10.89 16.80; H203 6.30 9.33 16.95; H204 4.25 7.34 17.25; H205 5.42 7.50 15.91; H206 3.70 7.37 15.56"}, "notes_on_the_results": {"doubts": ["The products apart lie below the path's end, so the surface or the molecule has rearranged, and the desorption energy is no plain binding energy."]}, "run_times": ["search for the step's paths with the learned potential PET-MAD and D3(BJ) (206 atoms): 15,142 s on 16 vCPUs (AMD EPYC).", "first guesses at the step's saddles with the learned potential PET-MAD and D3(BJ) (206 atoms): 1,482 s on 16 vCPUs (AMD EPYC).", "searches for saddles and their ends with a learned potential, and not DFT, 3 runs (206 atoms): 36 to 425 s each on one shared H100.", "turning groups about their bonds, with no energies: 4 s on 4 vCPUs (AMD EPYC).", "relaxations with a learned potential, and not DFT, 2 runs (196 to 206 atoms): 29 to 74 s each on one shared H100.", "checks of the proposed structures with the learned potential PET-MAD and D3(BJ), 2 runs (206 atoms): 85 to 2,680 s each on 8 vCPUs (AMD EPYC).", "r²SCAN+rVV10 relaxation in our DFT code, with the learned potential PET-MAD choosing the steps, 10 runs (159 to 206 atoms): 35 to 157 s each on 16 vCPUs (AMD EPYC, Intel Xeon).", "r²SCAN+rVV10 single point in our DFT code, with a search for lower electronic states, 13 runs (159 to 206 atoms): 53 to 254 s each on 16 vCPUs (AMD EPYC, Intel Xeon).", "r²SCAN+rVV10 relaxation of a molecule in our DFT code, with the learned potential PET-MAD choosing the steps (47 atoms): 69 s on 16 vCPUs (Intel Xeon).", "r²SCAN+rVV10 single point of a molecule in our DFT code, with a search for lower electronic states (47 atoms): 87 s on 16 vCPUs (AMD EPYC).", "r²SCAN+rVV10 search for saddles and their ends in our DFT code, with the learned potential PET-MAD choosing the steps (206 atoms): 1,281 s on 16 vCPUs (AMD EPYC).", "search for the lowest product with the learned potential PET-MAD and D3(BJ) (206 atoms): 1,129 s on 16 vCPUs (AMD EPYC).", "r²SCAN+rVV10 relaxation of a molecule in our DFT code, with the learned potential PET-MAD choosing the steps, 2 runs (10 atoms): 29 s each on 8 vCPUs (AMD EPYC).", "r²SCAN+rVV10 single point of a molecule in our DFT code, with a search for lower electronic states, 2 runs (10 atoms): 26 to 28 s each on 8 vCPUs (AMD EPYC, Intel Xeon).", "rev-vdW-DF2 single point of a molecule in our DFT code, with a search for lower electronic states (47 atoms): 23 s on 16 vCPUs (AMD EPYC).", "RPBE single point of a molecule in our DFT code, with a search for lower electronic states (47 atoms): 26 s on 16 vCPUs (Intel Xeon).", "HSE06-D3(BJ) single point of a molecule in our DFT code, with a search for lower electronic states (47 atoms): 11 s on one H200.", "ωB97M-V single point of a molecule in our DFT code, with a search for lower electronic states (47 atoms): 20 s on one H200.", "rev-vdW-DF2 single point of a molecule in our DFT code, with a search for lower electronic states (10 atoms): 13 s on 8 vCPUs (AMD EPYC).", "RPBE single point of a molecule in our DFT code, with a search for lower electronic states (10 atoms): 8 s on 8 vCPUs (AMD EPYC).", "HSE06-D3(BJ) single point of a molecule in our DFT code, with a search for lower electronic states (10 atoms): 16 s on 8 vCPUs (AMD EPYC).", "ωB97M-V single point of a molecule in our DFT code, with a search for lower electronic states (10 atoms): 61 s on 8 vCPUs (AMD EPYC).", "rev-vdW-DF2 single point in our DFT code, with a search for lower electronic states (159 atoms): 37 s on 16 vCPUs (AMD EPYC).", "RPBE single point in our DFT code, with a search for lower electronic states (159 atoms): 23 s on 16 vCPUs (AMD EPYC).", "HSE06-D3(BJ) single point in our DFT code, with a search for lower electronic states (159 atoms): 14 s on one H200.", "ωB97M-V single point in our DFT code, with a search for lower electronic states (159 atoms): 23 s on one H200.", "rev-vdW-DF2 single points on 4 structures in our DFT code, with a search for lower electronic states (206 atoms): 326 s on 16 vCPUs (AMD EPYC).", "RPBE single points on 4 structures in our DFT code, with a search for lower electronic states (206 atoms): 126 s on 16 vCPUs (AMD EPYC).", "HSE06-D3(BJ) single points on 4 structures in our DFT code, with a search for lower electronic states (206 atoms): 49 s on one H200.", "ωB97M-V single points on 4 structures in our DFT code, with a search for lower electronic states (206 atoms): 114 s on one H200.", "r²SCAN+rVV10 force constants by finite differences in our DFT code, 6 runs (47 to 206 atoms): 209 to 1,427 s each on 16 vCPUs (AMD EPYC).", "r²SCAN+rVV10 force constants by finite differences in our DFT code (10 atoms): 211 s on 8 vCPUs (AMD EPYC)."]}